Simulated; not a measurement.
{"formula": "K3Np2PuSe6", "space_group": "C2/m", "property": "orbital make-up of the electronic states", "method": {"name": "r²SCAN+rVV10, with Löwdin's projections of the states", "program": "our DFT code", "known_error": "In our tests on 61 crystals, our DFT code and VASP agreed within 0.05 eV on a centre and 1 point on a share nine times in ten, but another choice of orbitals often changes a share by 10 to 60% of itself, and typically moves a centre by 0.1 eV, or by 0.3 for an early metal's d and 0.7 for a metal's p."}, "notes": ["Our DFT code projects the states on free atoms' orbitals, made orthogonal by Löwdin's method, and our own script averages over energy, so counts and shares are approximate.", "A shell's centre is the mean energy of the middle 80% of its filled states, over all its element's atoms, and its marks are the means around their 10% and 90% points. Its count includes its share of the bonds, so a formally empty shell has one too.", "Energies are from the valence-band top, and states are counted down to −12 eV, or −17 for K 3p, Np 6d, Pu 6d and Se 4p. A shell may have gaps between its marks, so its centre is a mean and needn't be a level. Weight in a distant band can pull a mark far out, and the centre too.", "In reality the 5f states of Np and Pu are much changed by spin–orbit coupling and by correlation, which are left out, so their figures are only a rough guide.", "The shares of the highest filled and the lowest empty state are means over any states that are degenerate with them. Those within 0.3 eV can differ, since a flatter band nearby can outweigh that state.", "The rest of the states lies in shells that aren't named, such as most elements' outer s, or in no orbital, as between the atoms. Most metals' empty p shells aren't projected on, so their neighbours' counts and shares take in part of that weight.", "The d shells of Np and Pu are wide enough to take in part of the neighbours' states, so their weight in the filled states can be too high.", "These states are calculated without spin–orbit coupling, which would split Se 4p.", "The remaining notes are on the crystal's structure and ground state.", "A partly filled 5f shell has several states in r²SCAN, and a calculation can end in one that is up to 0.1 eV per atom above the lowest, with another gap and another ranking of the magnetic orders.", "The ground state's moments on neptunium and plutonium are the spins alone, without the orbital moments that spin–orbit coupling brings. The real moments on neptunium and plutonium, and their order, may be quite different, or they may vanish.", "r²SCAN puts the filled 5f levels of neptunium and plutonium too high and the empty ones too low, so the real gap may be much wider than r²SCAN's.", "r²SCAN+rVV10 can choose the wrong magnetic order, or give one to a crystal that really has none."], "structure": {"cell": {"a": 7.442, "b": 12.918, "c": 7.936, "beta": 108.19}, "sites": [["K", "2a", 0, 0, 0], ["K", "4g", 0, 0.3337, 0], ["Np", "4h", 0, 0.167, 0.5], ["Pu", "2d", 0, 0.5, 0.5], ["Se", "4i", 0.239, 0, 0.712], ["Se", "8j", 0.2367, 0.3332, 0.7116]], "relaxed_in": "r²SCAN+rVV10", "starting_structure": "a calculated one from the Alexandria database"}, "values": {"filled_shells": {"K 3p": {"electrons_per_atom": 6.0, "centre_eV": -14.3, "lower_mark_eV": -14.4, "upper_mark_eV": -14.1}, "Np 6d": {"electrons_per_atom": 1.9, "centre_eV": null, "lower_mark_eV": null, "upper_mark_eV": -2.2}, "Np 5f": {"electrons_per_atom": 4.2, "centre_eV": -0.53, "lower_mark_eV": -1.8, "upper_mark_eV": -0.2}, "Pu 6d": {"electrons_per_atom": 2.0, "centre_eV": null, "lower_mark_eV": null, "upper_mark_eV": -2.2}, "Pu 5f": {"electrons_per_atom": 5.3, "centre_eV": -0.86, "lower_mark_eV": -2.1, "upper_mark_eV": -0.3}, "Se 4p": {"electrons_per_atom": 4.7, "centre_eV": -2.7, "lower_mark_eV": -3.8, "upper_mark_eV": -1.9}}, "shares_within_0.3_eV_of_the_valence_band_top_percent": {"Np 5f": 71, "Se 4p": 13, "Pu 5f": 11, "Np 6d": 2, "Pu 6d": 1, "the rest": 1}, "shares_within_0.3_eV_of_the_conduction_band_bottom_percent": {"Pu 5f": 83, "Se 4p": 7, "Np 5f": 5, "Np 6d": 3, "the rest": 2}, "shares_of_the_highest_filled_state_percent": {"Np 5f": 64, "Se 4p": 21, "Pu 5f": 13, "Np 6d": 1, "the rest": 1}, "shares_of_the_lowest_empty_state_percent": {"Pu 5f": 86, "Se 4p": 4, "Np 6d": 4, "Np 5f": 3, "the rest": 3}, "other_spins_edge_below_the_valence_band_top_eV": 1.59, "other_spins_edge_above_the_conduction_band_bottom_eV": 0.85, "top_and_bottom_have_opposite_spins": false}, "ground_state": {"method": "r²SCAN+rVV10", "program": "our DFT code", "energy_above_hull_meV_per_atom": 0, "magnetic_order": "ferromagnetic"}, "notes_on_the_results": {"notes": ["Part of Np 6d lies far down, among the s bands, which pull its lower mark down to −12.7 eV, and can pull its centre too, which comes out at −4.07 eV, so neither is given as a value.", "Part of Pu 6d lies far down, among the s bands, which pull its lower mark down to −12.7 eV, and can pull its centre too, which comes out at −4.53 eV, so neither is given as a value.", "The highest energy at which K 3p holds most of the states is −14.18 eV, and the next band begins 0.85 eV above that."]}, "run_times": {"this_property": ["Our DFT code, r²SCAN+rVV10 single point with density of states (12 atoms, 100 k-points, 648-point k-mesh for the density of states, spin-polarised): 4.8 min on 16 vCPUs (AMD EPYC)."]}}